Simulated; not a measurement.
{"formula": "Y3Mg2Ir2PdZn", "space_group": "Amm2", "property": "surface energy and work function", "of": {"face": "(0 1 0)", "termination": "Y, with Ir at 0.45 Å beneath it as cut"}, "method": {"name": "r²SCAN on a slab", "program": "dft", "known_error": "In our r²SCAN tests, work functions were 0.2 eV too low on average and up to 0.7 (37 faces of 16 crystals), and five elements' mean surface energies within 21% of measurement; compounds' are untested."}, "notes": ["The surface stress is rough: in our test on one face of a metal, it went from 0.8 to 1.9 N/m with the mesh and the thickness.", "The cut breaks 13.9 Y–Ir (2.99 Å), 13.9 Y–Mg (3.19 Å) and 6.9 Mg–Ir (2.81 Å) bonds per nm², for the two new faces together.", "The slab is bare and stoichiometric. A learned potential (PET-OMat) chose its cut and starting positions, from which r²SCAN relaxed it. A reconstruction may have been missed, and no other thickness was tried.", "The values leave out spin–orbit coupling."], "structure": {"cell": {"a": 3.953, "b": 12.596, "c": 7.287}, "sites": [["Y", "2a", 0, 0, 0], ["Y", "4d", 0, 0.2029, 0.3594], ["Mg", "4e", 0.5, 0.1221, 0.6949], ["Ir", "4e", 0.5, 0.1672, 0.0699], ["Pd", "2a", 0, 0, 0.5613], ["Zn", "2b", 0.5, 0, 0.3181]], "relaxed_in": "r²SCAN", "starting_structure": "a calculated one from the Open Quantum Materials Database", "slab": {"atoms": 18, "thickness_A": 12.6, "surface_cell": {"a": 3.95, "b": 7.29, "gamma": 90.0}}}, "values": {"surface_energy_J_per_m2": 1.3, "work_function_eV": 3.11, "tensile_surface_stress_averaged_over_directions_N_per_m": 0.5, "outer_atoms_move_out_from_slab_middle_A": {"Y": -0.09}}, "ground_state": {"method": "r²SCAN", "program": "dft", "energy_above_hull_meV_per_atom": 3, "magnetic_order": "none"}, "run_times": {"this_property": ["The learned potential PET-OMat, first guess at the structure, which DFT may not use (9 atoms): 9 s on 4 vCPUs (AMD EPYC).", "The learned potential PET-OMat, screening and relaxations of candidate slabs, 4 runs (at most 112 atoms): from 39 s (1 face) to 2.8 min (12 faces) on 16 vCPUs (AMD EPYC), summing to 5.5 min.", "r²SCAN relaxation in a fixed cell, 5 runs (cell with vacuum): from 34 s (18 atoms, 50 k-points, 4 steps) to 2.2 min (36 atoms, 30 k-points, 4 steps) on 16 vCPUs (Intel Xeon), summing to 6.7 min.", "r²SCAN single point, 10 runs: from 20 s (18 atoms, 112 k-points, cell with vacuum) to 2.5 min (54 atoms, 35 k-points, cell with vacuum) on 16 vCPUs, summing to 12 min.", "Together these used 6.4 vCPU-hours.", "These runs were for 5 cuts of its faces together."]}}